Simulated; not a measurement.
{"formula": "AlVF5", "space_group": "Immm", "property": "infrared spectrum", "method": {"name": "r²SCAN+U (U = 1 eV on V), from the harmonic vibrations at Γ and the Born charges, with those charges from Berry phases, and with the electronic permittivity in HSE06", "program": "dft", "known_error": "In our tests of r²SCAN on 200 measured infrared and Raman lines of 41 crystals, half of the frequencies were within 1.6% and nine in ten within 7%, soft ones worst, but no intensity was compared with a measurement; none of those tests was on a magnet."}, "notes": ["In our tests HSE06's electronic permittivity was 5% below the measured one in MnO, and 7 to 25% below PBEsol+U's in four oxides.", "By symmetry, the optical modes are 2Ag + B1g + B2g + 2B3g, seen in Raman spectra alone; and 4B1u + 4B2u + 4B3u, seen in infrared spectra alone.", "Only a few kinds of bond are examined in naming a mode's motion, so it may also stretch others.", "The lines are at their harmonic, transverse frequencies. Stability away from Γ wasn't calculated. Intensities are areas, averaged over directions and for a mole of the formula as it's written. A relative one has the largest as 100, and is null where symmetry forbids the line. Brackets give the direction of the field that is absorbed. Only the main shares of the kinetic energy are given.", "The remaining notes are on the crystal's structure and ground state.", "In our tests on five chlorides and bromides, the gap in r²SCAN with a U was up to 1.5 eV too narrow. We have tested no fluoride, whose gap may be several eV too narrow.", "r²SCAN+U can choose the wrong magnetic order, or give one to a crystal that really has none."], "caution": "The crystal's structure or ground state is in some doubt; see the notes after the results.", "structure": {"cell": {"a": 3.542, "b": 6.204, "c": 7.599}, "sites": [["Al", "2a", 0, 0, 0], ["V", "2c", 0.5, 0.5, 0], ["F", "2b", 0, 0.5, 0.5], ["F", "4g", 0, 0.2962, 0], ["F", "4i", 0, 0, 0.2329]], "relaxed_in": "r²SCAN+U (U = 1 eV on V)", "starting_structure": "a calculated one from the Alexandria database"}, "values": {"infrared_active_lines": 12, "strongest_line_cm-1": 659, "its_intensity_km_per_mol": 666, "total_intensity_km_per_mol": 2253, "highest_polar_longitudinal_frequency_cm-1": 813, "lines": [{"frequency_cm-1": 38, "symmetry": "B3g", "relative_intensity": null, "raman_active": true, "kinetic_energy": "F 100%"}, {"frequency_cm-1": 176, "symmetry": "B3u (∥ a)", "relative_intensity": 6, "raman_active": false, "kinetic_energy": "F 50%, V 44%"}, {"frequency_cm-1": 190, "symmetry": "B2u (∥ b)", "relative_intensity": 0, "raman_active": false, "kinetic_energy": "F 98%"}, {"frequency_cm-1": 214, "symmetry": "B2g", "relative_intensity": null, "raman_active": true, "kinetic_energy": "F 100%"}, {"frequency_cm-1": 218, "symmetry": "B2u (∥ b)", "relative_intensity": 27, "raman_active": false, "kinetic_energy": "V 53%, F 46%"}, {"frequency_cm-1": 242, "symmetry": "B1u (∥ c)", "relative_intensity": 0, "raman_active": false, "kinetic_energy": "F 97%"}, {"frequency_cm-1": 277, "symmetry": "B3u (∥ a)", "relative_intensity": 0, "raman_active": false, "kinetic_energy": "F 58%, Al 25%, V 17%"}, {"frequency_cm-1": 304, "symmetry": "B1u (∥ c)", "relative_intensity": 23, "raman_active": false, "kinetic_energy": "F 60%, V 39%"}, {"frequency_cm-1": 307, "symmetry": "B3g", "relative_intensity": null, "raman_active": true, "kinetic_energy": "F 100%"}, {"frequency_cm-1": 314, "symmetry": "B1g", "relative_intensity": null, "raman_active": true, "kinetic_energy": "F 100%"}, {"frequency_cm-1": 367, "symmetry": "B3u (∥ a)", "relative_intensity": 59, "raman_active": false, "kinetic_energy": "F 65%, Al 26%"}, {"frequency_cm-1": 409, "symmetry": "B2u (∥ b)", "relative_intensity": 5, "raman_active": false, "kinetic_energy": "F 47%, Al 36%, V 16%"}, {"frequency_cm-1": 451, "symmetry": "B1u (∥ c)", "relative_intensity": 0, "raman_active": false, "kinetic_energy": "Al 44%, F 28%, V 28%"}, {"frequency_cm-1": 466, "symmetry": "Ag", "relative_intensity": null, "raman_active": true, "kinetic_energy": "F 100%", "motion": "stretches Al–F"}, {"frequency_cm-1": 517, "symmetry": "B2u (∥ b)", "relative_intensity": 70, "raman_active": false, "kinetic_energy": "F 53%, Al 47%", "motion": "stretches Al–F"}, {"frequency_cm-1": 616, "symmetry": "Ag", "relative_intensity": null, "raman_active": true, "kinetic_energy": "F 100%", "motion": "stretches Al–F"}, {"frequency_cm-1": 659, "symmetry": "B1u (∥ c)", "relative_intensity": 100, "raman_active": false, "kinetic_energy": "F 60%, Al 38%", "motion": "stretches Al–F"}, {"frequency_cm-1": 738, "symmetry": "B3u (∥ a)", "relative_intensity": 46, "raman_active": false, "kinetic_energy": "F 72%, Al 28%", "motion": "stretches Al–F"}]}, "ground_state": {"method": "r²SCAN+U", "program": "dft", "energy_above_hull_meV_per_atom": 34, "magnetic_order": "ferromagnetic", "kind_of_order_is_decided_in_this_method": false}, "notes_on_the_results": {"notes": ["The Born charges, as means over directions and each element's atoms, are 3.06 for Al, 2.14 for V and −1.04 for F. A line's dipole needn't follow from the mean Born charges, since their principal values run from −1.76 to −0.59 for F.", "The remaining notes are on the crystal's structure and ground state.", "The magnetic order is undecided, since the lowest states are too close to rank with confidence."]}, "run_times": {"this_property": ["r²SCAN+U finite-difference Γ-point phonons with their ground state (7 atoms, 144 k-points, spin-polarised): 34 s on 16 vCPUs (AMD EPYC).", "r²SCAN+U single point with Berry-phase polarisation, 11 runs (7 atoms, 7×7×7 k-mesh, spin-polarised): 9 to 36 s each on 4 vCPUs, summing to 5.7 min.", "r²SCAN+U single point with Berry-phase polarisation, 2 runs (7 atoms, 7×7×7 k-mesh, spin-polarised): 11 to 15 s each on 16 vCPUs.", "HSE06 single point (7 atoms, 32 k-points, spin-polarised): 12 s on 16 vCPUs (Intel Xeon).", "HSE06 DFPT permittivity and Born charges with their ground state (7 atoms, 32 k-points, further k-points of its own for the field's response, spin-polarised): 44 s on 16 vCPUs (Intel Xeon).", "Together these used 54 vCPU-minutes."]}}